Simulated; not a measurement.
{"formula": "Ag3VO4", "space_group": "Pmn2_1", "property": "spin–orbit splittings at the band edges", "method": {"name": "r²SCAN with spin–orbit coupling", "program": "dft", "known_error": "In our tests on 11 semiconductors with no atom heavier than tellurium, r²SCAN's split-off energies were typically 5% under the measured ones (in Carrier and Wei, arXiv:cond-mat/0403409), while its gaps are usually too narrow, and its spin splittings have had only one test against measurement (Sakano et al., arXiv:1205.3005)."}, "notes": ["The bands, and so the gap, were made self-consistent with spin–orbit coupling, with no atom moved.", "Coordinates of k are in the reciprocal axes of the conventional cell.", "The remaining notes are on the crystal's structure and ground state.", "r²SCAN puts Cu's and Ag's filled d levels too high, so such a compound's gap is typically 0.8 to 1.5 eV too narrow, and can close."], "caution": "Some of these results are doubtful; see the notes after them.", "structure": {"cell": {"a": 6.806, "b": 5.548, "c": 6.217}, "sites": [["Ag", "2a", 0, 0.3188, 0], ["Ag", "4b", 0.2084, 0.7983, -0.0068], ["V", "2a", 0, 0.6734, 0.4461], ["O", "2a", 0, 0.3769, 0.3603], ["O", "2a", 0, 0.678, 0.7192], ["O", "4b", 0.2101, 0.8174, 0.3522]], "relaxed_in": "r²SCAN", "starting_structure": "a calculated one from the Open Quantum Materials Database"}, "values": {"r²SCAN_gap_without_the_coupling_eV": 1.08, "r²SCAN_gap_with_the_coupling_eV": 1.06, "valence_top_at": "near k = (0.38, 0.5, 0)", "conduction_bottom_at": "Γ", "valence_spin_splitting_meV": 12, "conduction_spin_splitting_meV": 0, "conduction_spin_splitting_coefficient_α_eV_Å": 0.05}, "ground_state": {"method": "r²SCAN", "program": "dft", "energy_above_hull_meV_per_atom": 21, "magnetic_order": "none"}, "notes_on_the_results": {"notes": ["r²SCAN's gap with the coupling, 1.06 eV, is well under HSE06's with spin–orbit coupling, 2.08, which can make the spin splittings many times too large.", "Without the coupling, neither edge is a threefold level that lies clear of the other bands, so no split-off energy is given.", "Spins at the valence edge: the band's two branches lie 12 meV apart. The edge lies 0.115 Å⁻¹ from the zone-boundary point k = (0.5, 0.5, 0), where time reversal makes them meet, and 22 meV higher than the band there. That is more than the splitting, so the edge has been moved by something else, and no linear coefficient describes it.", "Spins at the conduction edge: the band's two branches lie within 1 meV of each other. Near Γ they part by 2αk, with a linear coefficient α of 0.05 eV Å across [0 0 1] and next to nothing along it. The spins circle round the point at right angles to k, in Rashba's pattern. Their component along any one axis makes up at most 51% of their squared length, with each direction of k weighted by its splitting squared. Rashba's pattern makes up 100% of the spins' squared length, with the same weights.", "The remaining notes are on the crystal's structure and ground state.", "The crystal's relaxation moved far from the starting structure.", "The crystal lies 21 meV per atom above another structure of this formula, a measured one (COD 4001677) in space group C2/c."]}, "run_times": {"this_property": ["r²SCAN+SOC single point with band energies (16 atoms, 48 k-points, with a search for the band edges over many further k-points): 49 s on 16 vCPUs (AMD EPYC)."]}}